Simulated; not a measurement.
{"material": "rock-salt MgO with 2 Be for Mg in 16 formula units, in the lowest arrangement found, stress-free", "wanted": "its permittivity, soft modes and gap, as a capacitor's dielectric", "series": ["rock-salt MgO with n times 1 Be for Mg, in the lowest arrangement found, stress-free: the share changes"], "method": "Plane-wave PAW DFT in VASP 6.6.1 (a patched build, r10), at 0 K and without spin, in a neutral periodic cell, Mg₁₄Be₂O₁₆. It has a cutoff of 600 eV, mostly the GW potentials, a correction for Pulay stress, and 16 k-points, moved a quarter of a step off Γ. The learned potential PET-MAD relaxed all 2 distinct arrangements of the added and missing atoms. It then searched for distortions from 201 shaken starts, and PBEsol relaxed its lowest 5 minima and went on from the lowest. As each Be can leave its site in many ways, the stress-free cell at first had three searches, of which a later one replaced the first only if PBEsol put it 3 meV per formula unit lower. Each functional relaxed the atoms and the lattice itself, and went on downhill wherever a vibration at Γ was unstable, alone or with a strain, whose stiffness was taken from the learned potential. So only distortions with this cell's period were tried. PBEsol then relaxed the cell again from the lowest minimum of at least eight more searches, each four times as long as the first and from another seed. None ended in another form of this phase that was clearly lower. Lower forms may remain. Force constants are by central differences: along all 93 directions in PBEsol, and along the soft and polar ones (7 in r²SCAN+rVV10 and 10 in the LDA) in the others, with PBEsol's between the rest. Optical permittivities and Born charges are by perturbation theory, which VASP doesn't have for meta-GGAs. So each permittivity that is labelled r²SCAN+rVV10 has that functional's structure and forces, but PBEsol's optical part and Born charges on that structure. For fields of 1 MV/cm, the atoms are relaxed at fixed strain under the field's forces on their zero-field Born charges, with the symmetry that the field leaves. Gaps are on a finer mesh through Γ. A hybrid's is for the r²SCAN+rVV10 structure, as PBEsol's gap there plus the hybrid's change from it on a coarse mesh. The dielectric-dependent hybrid is PBE0 with its share of exact exchange set to 1 over PBEsol's mean optical permittivity there.", "definitions": "Permittivities are relative and at fixed strain, for one domain with classical ions at 0 K, and have no part from moving walls, hopping defects or carriers. a, b and c are the conventional axes of the ideal rock-salt structure, as this cell deforms them. Where it shears them, values along a, b and c are along the three perpendicular directions that lie nearest to them. A mean is a third of the trace. A numerical range is for every force constant being 0.1 eV/Å² stiffer or softer, and a permittivity is given as over a value where a direction that carries a dipole is too flat to resolve. The permittivity between two fields is the change in electric displacement over the change in field, each applied to the relaxed cell. An axis's soft mode is the lowest transverse vibration that gives at least a tenth of the ions' permittivity along it, or else the one that gives most. Where several give about a tenth, a slight change in the forces can change which that is. A negative frequency is an imaginary one. A polar distortion is one that allows a polarisation which the ions on their ideal sites wouldn't, and may be only a dopant's off-centring. Shifts are from the nearest ideal sites, less the anions' mean shift. Their polarisation has no part from the electrons, and includes that of the atoms that move around a dopant or vacancy, which isn't ferroelectricity. Space groups hold within 0.012 Å, and coordinations are Hoppe's effective ones. A cell's framework is the bonds of the cations on Mg's sites, up to 1.3 times each one's mean length. The cell counts as its phase while it keeps most of the ideal framework's bonds, gains few others, and keeps roughly its shape, so it may be tilted, distorted, or rebuilt around a dopant.", "known_errors": ["Against measurements, where the first method is judged by marks that were set beforehand. In these checks alone, a cell with any polar distortion counts as having a 1/ε of 0, since none of the measured crystals is ferroelectric.", "1/ε of rock-salt oxides at room temperature, in r²SCAN+rVV10, PBEsol and the LDA: 4 values are off by a mean 20%, 32% and 29%, or with signs −18%, −32% and −27% (mark 20%). That passes.", "1/ε between undoped oxides or their axes, in r²SCAN+rVV10, PBEsol and the LDA: 20 changes are off by 23%, 24% and 26% of their mean size (mark 50%); the sign is right in 20, 20 and 20 of 20 (mark 80%). That passes. Scored again afterwards, with each polar cell's own permittivity: 20 changes are off by 24%, 26% and 26% of their mean size; the sign is right in 20, 19 and 20 of 20.", "1/ε with doping or alloying, in rutile, perovskites and MgO, where Al in rutile has only a sign, in r²SCAN+rVV10, PBEsol and the LDA: 7 changes are off by 132%, 122% and 136% of their mean size (mark 50%); the sign is right in 8, 5 and 7 of 10 (mark 80%). That misses. Scored again afterwards, with each polar cell's own permittivity: 7 changes are off by 62%, 72% and 63% of their mean size; the sign is right in 8, 6 and 7 of 10.", "The permittivity in a field has no check against measurements for such oxides.", "Undoped oxides' soft modes at room temperature, in r²SCAN+rVV10, PBEsol and the LDA: 11 values are off by a mean 17%, 27% and 15%, or with signs −14%, −27% and −9% (mark 15%). That misses.", "Undoped oxides' lattice constants at room temperature, in r²SCAN+rVV10, PBEsol and the LDA: 12 values are off by a mean 0.2%, 0.3% and 1.2%, or with signs −0.2%, −0.3% and −1.2% (mark 0.5%). That passes.", "Undoped oxides' optical permittivity, which for the first method is PBEsol's on its structure, in r²SCAN+rVV10, PBEsol and the LDA: 7 values are off by a mean 15%, 16% and 15%, or with signs 15%, 16% and 15% (mark 10%). That misses.", "Undoped oxides' gaps, mostly optical ones, in HSE06, the dielectric-dependent hybrid, r²SCAN+rVV10, PBEsol and the LDA: 18 values are off by a mean 8%, 6%, 29%, 42% and 40%, or with signs −2.6%, 3.0%, −29%, −42% and −40% (mark 10%); 11 changes are off by 38%, 20%, 38%, 48% and 43% of their mean size (mark 50%); the sign is right in 10, 11, 10, 9 and 10 of 11 (mark 80%). That passes.", "Measured films of about Mg₁₃Be₃O₁₆ have a permittivity of 18 (Lee and others), nearly twice MgO's, which this method misses: r²SCAN+rVV10 gives about 9.6, against MgO's 9.5.", "A finer k-mesh moved a soft mode's force constant by up to 0.1 eV/Å² in rutile, anatase and SrTiO₃, which is about 3% of a permittivity of 100, and 30% of one of 1,000. Equivalent axes can differ by as much. Four cases were repeated whole on finer meshes, which moved their gaps by under 1%.", "In the first 63 repeats in Quantum ESPRESSO, with other potentials, PBEsol's 1/ε differed by a median 3%. Soft crystals differed more: KTaO₃'s permittivity was about 330 here and 2,500 there, and BaO's 109 and 75.", "A doped cell is one arrangement, and not an average over them. So the arrangement, and the cell's shape, can decide the sign of a change, and of a trend with the share.", "The learned potential slightly favours polar forms. Of the first 135 cells that were searched again from another seed, two ended lower, by 1 and 4 meV per formula unit. "], "static_permittivity_along_a_b_c": {"r²SCAN+rVV10": [9.62, 9.47, 9.72], "PBEsol": [10.2, 10.1, 10.3], "LDA": [9.86, 9.47, 9.91]}, "mean_static_permittivity": {"r²SCAN+rVV10": 9.6, "PBEsol": 10.2, "LDA": 9.75}, "principal_static_permittivities": {"r²SCAN+rVV10": [9.22, 9.72, 9.87], "PBEsol": [9.79, 10.3, 10.5], "LDA": [9.24, 9.91, 10.1]}, "optical_permittivity_along_a_b_c": {"PBEsol on the r²SCAN+rVV10 structure": [3.19, 3.16, 3.19], "PBEsol": [3.21, 3.18, 3.21], "LDA": [3.15, 3.13, 3.15]}, "along c (the most polarisable axis in PBEsol)": {"static_permittivity's_numerical_range": {"r²SCAN+rVV10": [9.66, 9.79], "PBEsol": [10.3, 10.4], "LDA": [9.84, 9.98]}, "permittivity_between_fields_of_±1_MV_per_cm": {"r²SCAN+rVV10": 9.73, "PBEsol": 10.4, "LDA": 9.93}, "polarisation_gained_in_each_field_uC_per_cm2": {"r²SCAN+rVV10": [0.77, 0.77], "PBEsol": [0.83, 0.83], "LDA": [0.79, 0.79]}, "energy_stored_in_each_field_J_per_cm3": {"r²SCAN+rVV10": [0.39, 0.39], "PBEsol": [0.41, 0.41], "LDA": [0.4, 0.4]}}, "soft_mode_along_a_b_c_per_cm": {"r²SCAN+rVV10": [410, 368, 364], "PBEsol": [388, 350, 347], "LDA": [400, 362, 420]}, "its_share_of_the_ions'_permittivity": {"r²SCAN+rVV10": [0.32, 0.14, 0.13], "PBEsol": [0.37, 0.12, 0.12], "LDA": [0.32, 0.1, 0.29]}, "the_cell's_lowest_and_highest_optical_vibration_per_cm": {"PBEsol": [183, 854]}, "gap_eV": {"r²SCAN+rVV10": 5.42, "PBEsol": 4.4, "LDA": 4.78, "HSE06": 6.36, "dielectric-dependent hybrid": 7.75}, "dielectric-dependent_hybrid's_share_of_exact_exchange": 0.314, "space_group": {"r²SCAN+rVV10": "Cc, with a polar distortion", "PBEsol": "Cc, with a polar distortion", "LDA": "Cc, with a polar distortion"}, "a_b_c_A": {"r²SCAN+rVV10": [4.154, 4.191, 4.166], "PBEsol": [4.174, 4.214, 4.186], "LDA": [4.122, 4.163, 4.133]}, "angles_deg": {"r²SCAN+rVV10": [90.0, 90.0, 90.5], "PBEsol": [90.0, 90.0, 90.5], "LDA": [90.0, 90.0, 90.4]}, "volume_per_formula_unit_A3": {"r²SCAN+rVV10": 18.13, "PBEsol": 18.41, "LDA": 17.74}, "mean_polar_shift_of_Mg_along_a_b_c_A": {"r²SCAN+rVV10": [0.033, -0.04, 0.0], "PBEsol": [0.034, -0.04, 0.0], "LDA": [0.031, -0.038, 0.0]}, "polarisation_of_the_ions'_shifts_by_formal_charges_uC_per_cm2": {"r²SCAN+rVV10": 19.9, "PBEsol": 19.5, "LDA": 19.0}, "what_explains_them_in_r²SCAN+rVV10": {"by_element": {"Mg": {"mean_bond_A": 2.084, "shortest_bond_A": 1.977, "coordination": 5.9, "largest_shift_A": 0.13, "mean_PBEsol_born_charge_along_a_b_c_e": [1.96, 1.97, 1.96]}, "Be": {"mean_bond_A": 1.623, "shortest_bond_A": 1.58, "coordination": 3.0, "largest_shift_A": 0.65, "mean_PBEsol_born_charge_along_a_b_c_e": [2.01, 1.82, 1.99]}, "O": {"largest_shift_A": 0.21, "mean_PBEsol_born_charge_along_a_b_c_e": [-1.97, -1.95, -1.97]}}, "framework's_bonds": {"ideal": 96, "lost": 6, "new": 0}, "valence_edge": {"over_the_mean_potential_at_the_oxygen_cores_eV": 121.54, "elements'_shares": {"O": 0.97}}, "conduction_edge": {"over_the_mean_potential_at_the_oxygen_cores_eV": 126.96, "elements'_shares": {"O": 0.49, "Mg": 0.37, "Be": 0.14}}}, "changes": {"from": "rock-salt MgO, stress-free", "1000 over the mean static permittivity": {"r²SCAN+rVV10": -1.6, "PBEsol": -1.2, "LDA": -3.7, "methods_agree_on_the_sign": "yes"}, "the permittivity between fields of ±1 MV/cm along the most polarisable axis": {"r²SCAN+rVV10": 0.26, "PBEsol": 0.3, "LDA": 0.53, "methods_agree_on_the_sign": "too close to tell"}, "the gap, in eV": {"r²SCAN+rVV10": -0.33, "PBEsol": -0.25, "LDA": -0.26, "HSE06": -0.3, "dielectric-dependent hybrid": -0.36, "methods_agree_on_the_sign": "yes"}}, "r²SCAN+rVV10_structure": {"cell_A": [[4.136, 4.174, 4.166], [4.136, 4.174, -4.166], [-4.171, 4.208, -4.166]], "fractional_positions": {"Mg": "0.2522 0.0028 0.7504; 0.9895 0.9977 0.9915; 0.2640 0.2425 0.9985; 0.0022 0.7453 0.7527; 0.9892 0.4980 0.4915; 0.2471 0.4964 0.2486; 0.2409 0.7655 0.4985; 0.5046 0.0042 0.5107; 0.7532 0.0018 0.2504; 0.7582 0.2405 0.5029; 0.7450 0.4985 0.7486; 0.4980 0.7495 0.2527; 0.5149 0.4939 0.0107; 0.7434 0.7553 0.0029", "Be": "0.0039 0.2468 0.1689; 0.4157 0.3350 0.6689", "O": "0.0052 0.9884 0.5136; 0.0006 0.2488 0.7523; 0.0077 0.4749 0.0176; 0.5020 0.9916 0.0136; 0.2355 0.0183 0.2503; 0.4925 0.4900 0.5176; 0.0010 0.7484 0.2523; 0.2686 0.4852 0.7503; 0.2750 0.2564 0.5271; 0.5018 0.2486 0.2519; 0.7610 0.9860 0.7558; 0.5005 0.7499 0.7519; 0.2513 0.7426 0.0072; 0.7418 0.5052 0.2558; 0.7834 0.2480 0.0271; 0.7498 0.7441 0.5072"}}, "run_times": ["a search with the learned potential PET-MAD, 5 runs (8 to 32 atoms): 26 to 145 s each on 16 vCPUs (AMD EPYC).", "a search with the learned potential PET-MAD, 18 runs (32 atoms): 107 to 226 s each on 32 vCPUs (AMD EPYC, Intel Xeon).", "PBEsol relaxation in VASP, 16 runs (32 atoms): 25 to 164 s each on 32 vCPUs (AMD EPYC, Intel Xeon).", "PBEsol forces on displaced atoms in VASP, 7 runs (32 atoms): 420 to 762 s each on 32 vCPUs (AMD EPYC).", "r²SCAN+rVV10 relaxation in VASP, 4 runs (32 atoms): 183 to 444 s each on 32 vCPUs (AMD EPYC, Intel Xeon).", "PBEsol permittivity and Born charges by perturbation theory in VASP, 2 runs (32 atoms): 292 to 373 s each on 32 vCPUs (AMD EPYC).", "r²SCAN+rVV10 forces on displaced atoms in VASP, 3 runs (32 atoms): 332 to 501 s each on 32 vCPUs (AMD EPYC).", "LDA relaxation in VASP, 4 runs (32 atoms): 39 to 169 s each on 32 vCPUs (AMD EPYC, Intel Xeon).", "LDA forces on displaced atoms in VASP, 3 runs (32 atoms): 81 to 356 s each on 32 vCPUs (AMD EPYC).", "r²SCAN+rVV10 relaxation under constant forces in VASP (32 atoms): 545 s on 32 vCPUs (AMD EPYC).", "PBEsol relaxation under constant forces in VASP (32 atoms): 107 s on 32 vCPUs (AMD EPYC).", "LDA permittivity and Born charges by perturbation theory in VASP (32 atoms): 162 s on 32 vCPUs (Intel Xeon).", "LDA relaxation under constant forces in VASP (32 atoms): 147 s on 32 vCPUs (Intel Xeon).", "r²SCAN+rVV10 levels on a fine mesh in VASP (32 atoms): 181 s on 32 vCPUs (AMD EPYC).", "PBEsol levels on a fine mesh in VASP, 3 runs (32 atoms): 74 to 113 s each on 32 vCPUs (AMD EPYC, Intel Xeon).", "LDA levels on a fine mesh in VASP (32 atoms): 85 s on 32 vCPUs (AMD EPYC).", "HSE06 single point in VASP, 4 runs (8 to 32 atoms): 30 to 368 s each on 32 vCPUs (AMD EPYC).", "dielectric-dependent hybrid single point in VASP (32 atoms): 340 s on 32 vCPUs (AMD EPYC).", "PBEsol relaxation in VASP, 4 runs (8 to 16 atoms): 9 to 29 s each on 16 vCPUs (AMD EPYC, Intel Xeon).", "PBEsol forces on displaced atoms in VASP (16 atoms): 86 s on 16 vCPUs (AMD EPYC).", "r²SCAN+rVV10 relaxation in VASP, 2 runs (8 to 16 atoms): 57 to 439 s each on 16 vCPUs (AMD EPYC, Intel Xeon).", "PBEsol permittivity and Born charges by perturbation theory in VASP (16 atoms): 111 s on 16 vCPUs (Intel Xeon).", "r²SCAN+rVV10 forces on displaced atoms in VASP (16 atoms): 383 s on 16 vCPUs (AMD EPYC).", "LDA relaxation in VASP, 2 runs (8 to 16 atoms): 5 to 36 s each on 16 vCPUs (Intel Xeon).", "LDA forces on displaced atoms in VASP (16 atoms): 42 s on 16 vCPUs (AMD EPYC).", "PBEsol levels on a fine mesh in VASP, 2 runs (8 to 16 atoms): 25 to 38 s each on 16 vCPUs (AMD EPYC, Intel Xeon)."]}